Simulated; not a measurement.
{"formula": "Bi", "space_group": "R-3m", "property": "dilute substitutional solute", "of": {"solute": "W"}, "method": {"name": "r²SCAN+rVV10 supercell, relaxed in a fixed cell and corrected for its strain", "program": "dft", "known_error": "In pure non-magnetic metals, plain r²SCAN missed 22 measured heats of solution by 0.13 eV on average and up to 0.5, 32 changes of volume by 0.6 Å³ and up to 3.8, with transition metals' the worst, and 18 bindings with a vacancy by 0.07 eV and up to 0.2, and all three heats at saturation were 0.3 to 0.7 eV too high."}, "notes": ["One atom of W took the place of one of Bi in a supercell of 50 atoms that repeats every 12.0 Å, and the atoms were relaxed in the fixed cell.", "No site between the atoms was calculated. Each relaxation kept its starting symmetry, so a lower form with less would have been missed. Zero-point motion and the entropy of vibrations are left out.", "The values leave out spin–orbit coupling."], "structure": {"cell": {"a": 4.52, "c": 12.042}, "sites": [["Bi", "6c", 0, 0, 0.2336]], "relaxed_in": "r²SCAN+rVV10", "starting_structure": "a measured one from the Crystallography Open Database"}, "values": {"replaces": "Bi", "heat_of_solution_from_its_element_eV": 4.45, "heat_of_solution_at_saturation_eV": 4.45, "change_of_volume_Å3_per_solute_atom": -25.6}, "ground_state": {"method": "r²SCAN+rVV10", "program": "dft", "energy_above_hull_meV_per_atom": 0, "magnetic_order": "none"}, "notes_on_the_results": {"notes": ["Its heat of solution is 4.45 eV, counted from bcc W (space group Im-3m). None of the compounds of W that were calculated would form first, so the heat at saturation is the same. The higher that is, the less dissolves.", "Relaxing moves the nearest atoms: 6 Bi by 0.09 to 0.92 Å inwards. By the cell's stress and the host's bulk modulus, each atom of W would shrink the crystal by 25.6 Å³, or 72% of a mean atom's volume. For the fixed cell's strain, 0.04 eV has been taken off its energy there. For so large a misfit, larger cells changed the heats by up to 0.2 eV in our tests. The W has next to no moment."]}, "run_times": {"this_property": ["Choice of a supercell: 4 s on 16 vCPUs (AMD EPYC).", "r²SCAN+rVV10 single point, 3 runs (2 atoms, 3,125 k-points): 7 to 12 s each on 4 vCPUs (AMD EPYC), summing to 29 s.", "r²SCAN+rVV10 single point, 2 runs (50 atoms): 2.3 min (3×3×3 k-mesh, spin-polarised) and 2.7 min (5×5×5 k-mesh) on 16 vCPUs (AMD EPYC).", "r²SCAN+rVV10 relaxation in a fixed cell, 2 runs (50 atoms, 3×3×3 k-mesh): 2.0 min (6 steps) and 4.3 min (14 steps) on 16 vCPUs.", "Together these used 3.1 vCPU-hours.", "Its runs, timed or not, include those on the perfect crystal, but not any shared ones behind its elements' energies and its competing phases."]}}